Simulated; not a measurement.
{"material": "amorphous Si₆₇H₂₀C₁₃ at 2.402 g/cm³", "nominal_atomic_percent": {"C": 13.0, "H": 20.0, "Si": 67.0}, "how_its_cells_were_made": "Learned potentials (NEPs) cooled 6 melts of about 115 atoms (starting temperature 2800 to 3500 K) at 6.1 to 25 K/ps, at the stated density. Of several coolings of each, the amorphous one of lowest energy was annealed by the learned potential PET-MAD. The amorphous ones were 6 from NEP89. VASP, in r²SCAN+rVV10 without spin, then relaxed each glass's atoms at 0 K. Springs hindered gas molecules from forming while it was hot. The density is an input. So fast a quench leaves far more dangling bonds than a real film has, and the composition may really crystallise or unmix.", "caution": "Some of these results are doubtful; see the notes after them.", "remarks": ["Some of these results are doubtful; see the notes after them."], "cells": 6, "density": {"method": "It's an input.", "g_per_cm3": 2.4}, "pressure": {"method": "The static pressure at that density, in r²SCAN+rVV10 by our DFT code.", "known_error": "It was within 1.5 GPa of VASP's in 19 films. It depends on the quench, and isn't a prediction of a deposited film's stress.", "gpa": 3.9}, "thermal_conductivity": {"method": "Calculated by the harmonic theory of Allen and Feldman, in r²SCAN+rVV10 without spin, by our plane-wave PAW DFT code. That relaxed each cell's atoms again at its volume, to 0.003 eV/Å, and found its force constants by perturbation theory, at 500 eV and the k-point (¼, ¼, ¼). They were interpolated to 4×4×4 wavevectors. The long-ranged forces of the Born charges are left out in every cell, where the filled and empty levels at that k-point, which may be a defect's, lie within 0.5 eV, and the levels there are smeared by 0.05 eV. A mode's diffusivity sums its couplings to the others by the heat flux, and we gave that sum's delta function a Gaussian's standard deviation of 1.1 to 1.3 meV, which is four spacings of the lower half of the modes. The modes have Bose–Einstein statistics, and the structure is frozen at every temperature. Anharmonicity, the long free paths of sound waves, any electrons' heat and a film's interfaces are left out.", "known_error": "It failed its check, and can read far too low. For 17 films of silicon nitride, silicon and carbon at room temperature, it gave a median 0.7 of the measured value, and 0.4 to 1.0 for eight in ten. It told them apart no better than one constant does. Hydrogenated silicon came out at a third of the measured value, and a bulk diamond-like carbon at under a tenth. Three carbon films read 0.8 to 1.5 at room temperature, and 0.4 to 0.9 at 100 K.", "numerical_tests": "In tests on ten networks' cells, more k-points moved the value at 300 K by 1% or less, and the Born charges' forces by up to 3%. Twice the atoms raised silicon's by 11%. VASP's force constants, with our own sum, agreed within about 1% in one cell.", "cautions": ["Some of these results are doubtful; see the notes after them."], "at_300_k_w_per_m_k": 0.648, "its_standard_error_over_the_cells": 0.009, "by_cell_at_300_k_w_per_m_k": {"1": 0.617, "2": 0.667, "3": 0.676, "4": 0.644, "5": 0.647, "6": 0.636}, "thermal_diffusivity_at_300_k_mm2_per_s": 0.342, "by_temperature_w_per_m_k": {"100 K": 0.373, "150 K": 0.498, "200 K": 0.573, "250 K": 0.619, "300 K": 0.648, "400 K": 0.681, "500 K": 0.699, "600 K": 0.708}, "notes_on_the_results": {"cautions": ["In every cell, halving or doubling the Gaussian changes the value at 100 K by 11 to 15%."]}}, "minimum_thermal_conductivity": {"method": "Cahill and Pohl's formula, for comparison, with the speeds of sound from Voigt's averages of VASP's r²SCAN+rVV10 elastic constants. For those a learned potential proposed how the ions follow a strain.", "known_error": "For 17 films, the value at 300 K was a median 0.75 of the measured one, and 0.55 to 1.5 for eight in ten. It told them apart no better than one constant does.", "longitudinal_and_transverse_speeds_km_per_s": [7.74, 4.33], "at_300_k_w_per_m_k": 1.2, "at_high_temperature_w_per_m_k": 1.6}, "thermodynamics": {"method": "Our harmonic sums over the same r²SCAN+rVV10 modes of our DFT code, at constant volume.", "known_error": "They weren't checked against measurements. They leave out anharmonicity, expansion, the glass transition and the configurational entropy.", "heat_capacity_j_per_g_k": {"100 K": 0.294, "150 K": 0.466, "200 K": 0.604, "250 K": 0.709, "300 K": 0.788, "400 K": 0.897, "500 K": 0.965, "600 K": 1.01}, "vibrational_entropy_at_300_k_j_per_k_and_mole_of_atoms": 15.6, "zero_point_energy_mev_per_atom": 111.0}, "vibrations": {"method": "Our sums over the same harmonic r²SCAN+rVV10 modes and Allen–Feldman diffusivities of our DFT code, with the cells pooled. A participation ratio is 1 where all atoms share a mode's energy equally.", "known_error": "They weren't checked against measurements. In four cells of various glasses, VASP's wavenumbers agreed within about 5 cm⁻¹ (root mean square). So small a cell describes the lowest band poorly, and overstates a localised mode's participation ratio.", "columns": ["per cent of the modes", "their mean diffusivity in mm²/s", "per cent of the conductivity at 300 K", "their mean participation ratio at Γ"], "by_wavenumber_per_cm": {"0 to 200": [22.2, 0.586, 56.6, 0.39], "200 to 400": [25.1, 0.354, 33.9, 0.38], "400 to 600": [24.9, 0.118, 8.9, 0.23], "600 to 800": [10.6, 0.023, 0.5, 0.07], "800 to 1000": [5.2, 0.013, 0.1, 0.05], "1000 to 1200": [1.8, 0.002, 0.0, 0.03], "1200 to 1400": [1.8, 0.001, 0.0, 0.03], "1400 to 1600": [1.8, 0.004, 0.0, 0.03], "1800 to 2000": [0.1, 0.0, 0.0, 0.01], "2000 to 2200": [1.8, 0.0, 0.0, 0.01], "2200 to 2400": [0.1, 0.0, 0.0, 0.01], "2800 to 3000": [1.0, 0.001, 0.0, 0.01], "3000 to 3200": [3.4, 0.001, 0.0, 0.02]}}, "notes_on_the_results": {"caution": ["Some or all of this glass's cells have partly unmixed, into domains about as wide as a cell. So the values can depend on the cell's size, and needn't be a uniform glass's."], "remarks": ["The cells together hold free molecules, which a real film might lose: 1 C2H6."]}, "run_times": ["r²SCAN+rVV10 relaxation, perturbation theory and Allen–Feldman sums in our DFT code, 6 runs (112 to 118 atoms): 655 to 1,661 s each on 16 vCPUs (AMD EPYC, Intel Xeon)."]}